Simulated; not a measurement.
{"formula": "ZrSb4O12", "space_group": "I4/mmm", "property": "spin–orbit splittings at the band edges", "method": {"name": "r²SCAN with spin–orbit coupling", "program": "dft", "known_error": "In our tests on 11 semiconductors with no atom heavier than tellurium, r²SCAN's split-off energies were typically 5% under the measured ones (in Carrier and Wei, arXiv:cond-mat/0403409), while its gaps are usually too narrow, and its spin splittings have had only one test against measurement (Sakano et al., arXiv:1205.3005)."}, "notes": ["The bands, and so the gap, were made self-consistent with spin–orbit coupling, with no atom moved.", "The crystal has an inversion, which with time reversal keeps every level twofold, so no band's spins are split.", "Coordinates of k are in the reciprocal axes of the conventional cell.", "The remaining notes are on the crystal's structure and ground state.", "The gap in r²SCAN is typically 20 to 30% too narrow, by our tests."], "values": {"r²SCAN_gap_without_the_coupling_eV": 2.01, "r²SCAN_gap_with_the_coupling_eV": 2.01, "valence_top_at": "near k = (0.01, 0, 0.31)", "conduction_bottom_at": "Γ", "valence_spin_splitting_meV": 0, "valence_spin_splitting_coefficient_α_eV_Å": 0, "conduction_spin_splitting_meV": 0, "conduction_spin_splitting_coefficient_α_eV_Å": 0}, "structure": {"cell": {"a": 7.705, "c": 7.358}, "sites": [["Zr", "2a", 0, 0, 0], ["Sb", "8f", 0.25, 0.25, 0.25], ["O", "8h", 0.3035, 0.3035, 0], ["O", "16n", 0, 0.2344, 0.1803]], "relaxed_in": "r²SCAN", "starting_structure": "a calculated one from the Alexandria database"}, "ground_state": {"method": "r²SCAN", "program": "dft", "energy_above_hull_meV_per_atom": 74, "magnetic_order": "none"}, "notes_on_the_results": {"notes": ["Without the coupling, neither edge is a threefold level that lies clear of the other bands, so no split-off energy is given."]}, "run_times": {"this_property": ["r²SCAN+SOC single point with band energies (17 atoms, 45 k-points, with a search for the band edges over many further k-points): 16 s on 16 vCPUs (AMD EPYC)."]}}